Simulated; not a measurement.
{"formula": "TaON", "space_group": "P2_1/c", "property": "relaxed structure and formation energy", "method": {"name": "r²SCAN", "program": "our DFT code", "known_error": "On oxides and halides in our tests, it missed measured formation enthalpies by 0.07 eV per atom and volumes by 1% on average. Its competing phases and elements may have used one too. Put on one zero, their energies agreed within 0.13 meV per atom in nine of ten, but about one magnetic run in fifty ended in another state."}, "notes": ["A learned potential took the relaxation's first steps, and DFT finished it. No distortion of lower symmetry was looked for, except any that an order of spins or orbitals brings, so the crystal may be unstable against one.", "The values with spin–orbit coupling rest on a further run, with no atom moved. All the others leave it out.", "The hull is built from a list of measured and predicted phases of these elements, in the same method. Most of those were relaxed by a learned potential and then loosely by DFT, which in a few left the potential's cell as it was.", "In our tests the cohesive energies of 22 transition metals missed by 0.4 eV per atom on average, and a compound carries its elements' errors in proportion.", "The formation energy is relative to bcc Ta, O₂ molecules and N₂ molecules.", "The gap in r²SCAN is typically 20 to 30% too narrow, by our tests."], "values": {"formation_energy_eV_per_atom": -2.179, "energy_above_hull_meV_per_atom": 0, "cohesive_energy_eV_per_atom": 7.37, "band_gap_eV": 2.35, "gap_is_direct": false, "least_direct_gap_eV": 2.58, "density_g_per_cm3": 10.95, "volume_Å3_per_atom": 10.67, "magnetic_order": "none", "formation_energy_with_spin_orbit_eV_per_atom": -2.173, "band_gap_with_spin_orbit_eV": 2.34, "least_direct_gap_with_spin_orbit_eV": 2.56, "dimensions_of_bonding": 3, "is_polar": false, "nearest_neighbours_Å": {"Ta–O": 2.01, "Ta–N": 2.05}, "neighbours": {"Ta": "3 O (1 at 2.01, 1 at 2.06 and 1 at 2.16 Å) and 4 N at 2.05 to 2.17 Å", "O": "3 Ta (1 at 2.01, 1 at 2.06 and 1 at 2.16 Å)", "N": "4 Ta at 2.05 to 2.17 Å"}, "shortest_distances_of_other_pairs_Å": {"Ta–Ta": 3.23}, "lowest_mixture_of_other_formulas": [{"formula": "Ta3O6N", "space_group": "Cm", "share_of_atoms": 0.556, "formation_energy_eV_per_atom": -2.808, "structure_is_from": "the Materials Project"}, {"formula": "Ta3N5", "space_group": "Cmcm", "share_of_atoms": 0.444, "formation_energy_eV_per_atom": -1.274, "structure_is_from": "the Materials Project"}], "energy_above_that_mixture_meV_per_atom": -53}, "measured": ["Measured at an unlisted temperature: a = 4.968 Å, b = 5.037 Å, c = 5.185 Å and β = 99.56° (Weishaupt and Strähle, Zeitschrift für anorganische und allgemeine Chemie 429, 261, 1977; COD 1525454). The relaxed volume is the same. In the measured cell, the relaxed fractional coordinates put every atom within 0.05 Å of its measured place.", "The measured optical gap is 2.4 eV, at an unstated temperature, by diffuse reflectance, taken here to be of the form with space group P2_1/c (quoted by Reshak, Physical Chemistry Chemical Physics, 2014).", "The measured hardness is about 16.8 GPa, on a polycrystal sintered at high pressure (Matizamhuka, thesis, 2008).", "Measured: band gap 2.5 eV (approximate value).", "Measured: band gap 2.5 eV.", "Measured: smallest direct gap 2.67 eV (powder, optical).", "Measured: volume 10.76 Å³/atom (diffraction).", "Measured: volume 10.66 Å³/atom (diffraction)."], "structure": {"cell": {"a": 4.972, "b": 5.035, "c": 5.186, "beta": 99.64}, "sites": [["Ta", "4e", 0.207, 0.0453, 0.2839], ["O", "4e", 0.4378, 0.1742, 0.653], ["N", "4e", 0.0557, 0.744, 0.5211]], "relaxed_in": "r²SCAN", "before_relaxation": {"source": "a measured one from the Crystallography Open Database", "space_group": "P2_1/c", "cell": {"a": 4.968, "b": 5.037, "c": 5.185, "beta": 99.56}, "sites": [["Ta", "4e", 0.2079, 0.044, 0.285], ["O", "4e", 0.435, 0.1669, 0.6561], ["N", "4e", 0.0575, 0.7471, 0.5181]]}}, "notes_on_the_results": {"notes": ["Through its 3 O and 4 N, Ta shares edges with 7 Ta, and corners with 4 Ta.", "Only estimates put some other structures of this formula higher, so one may still be lower. They rest partly on a stored DFT result in ABINIT's r²SCAN, shifted by a fit to the scale of our DFT code's r²SCAN, and partly on a structure that a learned potential relaxed, and DFT didn't. The nearest is in space group C2/m, and is estimated to lie about 50 meV per atom higher.", "The relaxed crystal is itself among the listed phases, one from the Materials Project, and the Materials Project or the COD lists a sample in its space group.", "No moments survive from a start with parallel spins.", "The band gap is indirect, from a point near k = (0, 0.29, 0) to the zone-boundary point k = (0.5, 0, 0). The least direct gap lies at Γ. Here k is in the reciprocal axes of the conventional cell."]}, "run_times": {"relaxation_and_ground_state": ["Our DFT code, r²SCAN single point, 3 runs (12 atoms): from 3 s (48 k-points) to 9 s (80 k-points, spin-polarised) on 4 vCPUs, summing to 20 s.", "Our DFT code, r²SCAN relaxation (12 atoms, 80 k-points, 8 steps): 11 s on 4 vCPUs (AMD EPYC 9R45).", "Our DFT code, r²SCAN single point with band energies, 2 runs (12 atoms, 80 k-points): 6 s (bands at 30 k-points) and 11 s (bands at 162 k-points) on 4 vCPUs (AMD EPYC 9R45).", "Our DFT code, r²SCAN+SOC single point with band energies (12 atoms, 48 k-points, bands at 12 k-points): 5 s on 16 vCPUs (AMD EPYC).", "Together these used 4.5 vCPU-minutes."]}}